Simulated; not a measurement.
{"formula": "MgNi2Sn2", "space_group": "Pmmn", "property": "Mössbauer parameters", "of": {"nucleus": "119Sn"}, "method": {"name": "r²SCAN", "program": "dft", "known_error": "In our tests its isomer shifts missed 27 measured ones by 0.12 mm/s on average, and its splittings were typically a quarter off, and too large for tin(II)."}, "notes": ["The parameters are for atoms at rest. Velocities are for the γ ray of 23.87 keV. The splitting has the sign of eQVzz, for the excited level's tabulated quadrupole moment Q of −132 mb (Stone, IAEA, INDC(NDS)-0833, 2021). A site's number counts its element's sites in the structure's order.", "The isomer shift is against CaSnO₃ or SnO₂, from the density at the nucleus by a straight line that is fitted to the measured shifts of 27 sites. How well it ranks similar crystals hasn't been tested.", "Spin–orbit coupling is left out, which can move the gradients at and beside Sn. In our tests it moved some heavy elements' by next to nothing, and Bi's in Bi₂Se₃ by over half."], "values": {"sites": {"Sn1": {"isomer_shift_mm_per_s": 1.79, "quadrupole_splitting_mm_per_s": 0.6, "Vzz_1e21_V_per_m2": -7.2, "asymmetry": 0.16, "Vzz_axis": "along c (towards a neighbouring Mg)"}, "Sn2": {"isomer_shift_mm_per_s": 1.54, "quadrupole_splitting_mm_per_s": 1.1, "Vzz_1e21_V_per_m2": -13.2, "asymmetry": 0.1, "Vzz_axis": "along a"}}, "mean_isomer_shift_mm_per_s": 1.67}, "structure": {"origin_choice": 2, "cell": {"a": 4.276, "b": 4.4, "c": 9.139}, "sites": [["Mg", "2a", 0.25, 0.25, 0.1705], ["Ni", "2b", 0.25, 0.75, 0.0093], ["Ni", "2b", 0.25, 0.75, 0.3348], ["Sn", "2a", 0.25, 0.25, 0.4929], ["Sn", "2a", 0.25, 0.25, 0.836]], "relaxed_in": "r²SCAN", "starting_structure": "a calculated one from the Alexandria database"}, "ground_state": {"method": "r²SCAN", "program": "dft", "energy_above_hull_meV_per_atom": 6, "magnetic_order": "none"}, "notes_on_the_results": {"notes": ["By Löwdin's projections, Sn1's valence shell holds 1.46 s and 2.86 p electrons, of which the p orbital along the axis of Vzz holds 1.08 electrons, and the two across it 0.89 each on average; Sn2's valence shell holds 1.53 s and 3.41 p electrons, of which the p orbital along the axis of Vzz holds 1.24 electrons, and the two across it 1.08 each on average. These counts move charge from anions to cations, so they compare only between sites with like neighbours, and to about 0.03 electron. In our tests an imbalance of under 0.2 electron followed the gradient poorly. In a few test crystals an s electron was worth about +3.6 mm/s of shift, and a p electron −0.4."]}, "run_times": {"this_property": ["r²SCAN single point with electric field gradients, 2 runs (10 atoms): 15 s (1,100 k-points) and 27 s (2,310 k-points) on 16 vCPUs (AMD EPYC).", "r²SCAN single point (10 atoms, 512 k-points): 45 s on 4 vCPUs (AMD EPYC).", "Together these used 14 vCPU-minutes."]}}